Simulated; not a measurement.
{"subject": "Diffusion of Ta in place of Al, with one Al vacancy, along the Σ3 (111)[1-10] symmetric tilt boundary of RhAl (CsCl type)", "series": ["Vacancies, alone or with a guest, diffusing along the Σ3 (111)[1-10] symmetric tilt boundary of RhAl (CsCl type), in which the moving element changes", "Diffusion of Ta in place of Al, with one Al vacancy, along grain boundaries of RhAl (CsCl type), in which the boundary changes"], "method": "Plane-wave PAW r²SCAN, at a cutoff of 450 eV, with no spin–orbit coupling, zero-point energy, tunnelling or entropy. The periodic cell has 112 sites and one defect, 8.4 Å from its images. Its size is fixed, as are the atoms at its second boundary, 12.4 Å away. The perfect crystal's cell has 128 sites, and meshes that are about as dense. A learned potential proposed the defect's forms and the hops between them, some of several atoms at once, within about 4.5 Å of the boundary. An optimiser of ours then relaxed on r²SCAN's forces the forms that might be lowest, and the forms and saddles of the lowest routes, aiming at 0.03 eV/Å, on 6 k-points and with a Gaussian smearing of 0.25 eV. Those runs had no spin. It passed by those of the host's hops that the potential, corrected by the case's DFT results, put about 0.3 eV or more under their route's top. Hops in which atoms pass from site to site in a ring round the cell, or that take an antisite about half its width from the rest of the defect, were left out. Each relaxed hop was traced from end to end, in steps that move no atom by more than about 1 Å, so a short one may have no points but its ends and its top. No frequencies were calculated. Each energy is a single point on 39 k-points, with a search for lower electronic states, extrapolated from a smearing of 0.15 eV. There the program solves a few k-points and interpolates to the rest, and the search's trials take a coarser mesh. The other methods are such single points on r²SCAN's deciding structures, on 39 k-points, scaled to their own volume of RhAl: PBEsol (360 eV, lengths × 0.9977) and RPBE (360 eV, lengths × 1.0142). Lengths, charges and moments are r²SCAN's. A route is a chain of hops that carries Ta on without end, at least partly along the named direction, and its migration barrier is its highest point over that defect's lowest form. A guest and its vacancy or extra atom travel together, within about half the cell's width, so routes on which they part are left out. Of the host's atoms only Al was sent from site to site, so forms and routes with antisites weren't sought, though any that turned up count. They could raise or lower the barrier. Each migration barrier counts from the lowest state in its own cell, so where the boundary binds the mover it can have a higher one than the crystal and still carry more.", "known_errors": "In random cases without a gap, a second search, twice as hard and on another potential, changed the easiest direction's value by 0.03 eV on average (2% of the mean value), and by over 0.1 eV in 4 of 32, and the other direction's by 0.02 eV on average (1% of the mean value), and by over 0.1 eV in 3 of 32. In tests, mostly of metals' grain boundaries, a new search in a cell of about twice the area changed the easiest direction's value by 0.15 eV on average (8% of the mean value), and by over 0.1 eV in 7 of 12, and the other direction's by 0.13 eV on average (6% of the mean value), and by over 0.1 eV in 3 of 11. One ordered boundary or interface at 0 K isn't a real one, which is more disordered and has many routes. ", "lab_check": "Too few measurements could be compared to pass or fail our migration barriers in conducting compounds. The mean error of r²SCAN was 1.56 eV for 3 loosely measured activation energies of guests in films of TiN (205% of their size, with all of ours too high). Such measurements disagree widely, and a film may have open gaps between its grains.", "clean_boundary": {"method": "r²SCAN", "crystal": "CsCl type", "sigma": 3, "disorientation_deg": 60.0, "energy_J_m2": 1.667, "excess_volume_A": 0.4, "work_of_separation_J_m2": 3.26, "roomiest_hole_radius_A": 2.08, "roomiest_hole_radius_in_the_bulk_A": 1.67, "repeat_in_coincidence_cells": 1, "found_by": "A search of 989 trials on interatomic potentials, ranked by the learned PET-MAD, varied the grains' slide, the boundary's number of atoms and its repeat, at the crystal's composition. r²SCAN relaxed the lowest candidates, and this is the lowest of those that ended soundly, or the simplest that ties with it."}, "in_the_perfect_crystal": [{"defect": "Ta in place of Al, with one Al vacancy", "searched": {"PET-MAD": {"starts": 20, "forms": 4, "paths": 5}, "r²SCAN": {"forms": 4, "paths": 1}}, "forms": [{"form": "A", "Ta": {"neighbours_A": {"Rh": [2.56, 2.56, 2.56, 2.57, 2.65, 2.65, 2.65, 2.65], "Al": [3.0, 3.0, 3.0, 3.0, 3.08]}, "next_atom_beyond_those_A": 4.13, "Voronoi_volume_A3": 13.9, "from_the_nearest_Al_site_A": 0.08, "Bader_charge_e": 1.53}, "emptiest_Al_site_before_it_was_emptied": {"neighbours_A": {"Rh": [2.58, 2.58, 2.58, 2.58, 2.58, 2.58, 2.58, 2.58], "Al": [2.98, 2.98, 2.98, 2.98, 2.98, 2.98]}, "next_atom_beyond_those_A": 4.21, "Voronoi_volume_A3": 13.2}, "nearest_atom_to_that_site_now_A": 2.59, "Ta_to_that_A": 2.9, "over_the_lowest_form_eV": {"r²SCAN": 0.0}}, {"form": "B", "Ta": {"neighbours_A": {"Rh": [2.58, 2.6, 2.6, 2.6, 2.62, 2.62, 2.62, 2.64], "Al": [2.99, 3.0, 3.0, 3.03, 3.03, 3.03]}, "next_atom_beyond_those_A": 4.2, "Voronoi_volume_A3": 13.7, "from_the_nearest_Al_site_A": 0.04, "Bader_charge_e": 1.55}, "emptiest_Al_site_before_it_was_emptied": {"neighbours_A": {"Rh": [2.58, 2.58, 2.58, 2.58, 2.58, 2.58, 2.58, 2.58], "Al": [2.98, 2.98, 2.98, 2.98, 2.98, 2.98]}, "next_atom_beyond_those_A": 4.21, "Voronoi_volume_A3": 13.2}, "nearest_atom_to_that_site_now_A": 2.54, "Ta_to_that_A": 5.12, "over_the_lowest_form_eV": {"r²SCAN": 0.04}}, {"form": "C", "Ta": {"neighbours_A": {"Rh": [2.58, 2.58, 2.61, 2.61, 2.61, 2.61, 2.62, 2.63], "Al": [2.99, 2.99, 3.0, 3.0, 3.03, 3.03]}, "next_atom_beyond_those_A": 4.2, "Voronoi_volume_A3": 13.6, "from_the_nearest_Al_site_A": 0.03, "Bader_charge_e": 1.54}, "emptiest_Al_site_before_it_was_emptied": {"neighbours_A": {"Rh": [2.58, 2.58, 2.58, 2.58, 2.58, 2.58, 2.58, 2.58], "Al": [2.98, 2.98, 2.98, 2.98, 2.98, 2.98]}, "next_atom_beyond_those_A": 4.21, "Voronoi_volume_A3": 13.2}, "nearest_atom_to_that_site_now_A": 2.58, "Ta_to_that_A": 4.18, "over_the_lowest_form_eV": {"r²SCAN": 0.08}}], "main_hops": [{"hop": 1, "between_forms": ["A", "A"], "atoms_that_move_A": [["Ta", 2.82]], "Ta_at_the_top": {"neighbours_A": {"Rh": [2.39, 2.39, 2.39, 2.39]}, "next_atom_beyond_those_A": 3.3, "Voronoi_volume_A3": 17.9, "Bader_charge_e": 1.53}, "top_over_its_two_ends_eV": {"r²SCAN": [3.59, 3.59]}, "top_over_the_lowest_form_eV": {"r²SCAN": 3.59}}], "lowest_route_in_any_direction": {"hops_in_a_repeat": 5, "repeat_A": 2.98, "highest_hop": 1, "migration_barrier_eV": {"r²SCAN": 3.59, "PBEsol": 3.48, "RPBE": 3.23}}}], "at_the_boundary": [{"defect": "Ta in place of Al, with one Al vacancy", "searched": {"PET-MAD": {"starts": 52, "forms": 29, "paths": 38}, "r²SCAN": {"forms": 5, "paths": 1}}, "forms": [{"form": "A", "Ta": {"height_A": 0.44, "neighbours_A": {"Rh": [2.62, 2.62, 2.62, 2.74, 2.74, 2.75, 3.07, 3.25, 3.25, 3.26], "Al": [3.27, 3.27, 3.28]}, "next_atom_beyond_those_A": 3.9, "Voronoi_volume_A3": 17.5, "from_the_nearest_Al_site_A": 0.79}, "emptiest_Al_site_before_it_was_emptied": {"height_A": 1.22, "neighbours_A": {"Al": [2.45, 2.85, 2.85, 2.85], "Rh": [2.46, 2.53, 2.53, 2.53, 2.72, 2.72, 2.72]}, "next_atom_beyond_those_A": 3.99, "Voronoi_volume_A3": 13.6}, "nearest_atom_to_that_site_now_A": 1.66, "Ta_to_that_A": 1.66, "over_the_lowest_form_eV": {"r²SCAN": 0.0}}, {"form": "B", "Ta": {"height_A": 2.59, "neighbours_A": {"Rh": [2.53, 2.53, 2.58, 2.6, 2.62, 2.7, 2.7, 2.74], "Al": [2.9, 2.9, 3.03, 3.03, 3.14]}, "next_atom_beyond_those_A": 3.75, "Voronoi_volume_A3": 14.1, "from_the_nearest_Al_site_A": 0.15}, "emptiest_Al_site_before_it_was_emptied": {"height_A": 1.22, "neighbours_A": {"Al": [2.45, 2.85, 2.85, 2.85], "Rh": [2.46, 2.53, 2.53, 2.53, 2.72, 2.72, 2.72]}, "next_atom_beyond_those_A": 3.99, "Voronoi_volume_A3": 13.6}, "nearest_atom_to_that_site_now_A": 1.56, "Ta_to_that_A": 2.72, "host_atoms_well_off_their_sites": 1, "over_the_lowest_form_eV": {"r²SCAN": 0.45}}, {"form": "C", "Ta": {"height_A": 1.2, "neighbours_A": {"Rh": [2.51, 2.51, 2.52, 2.63, 2.65, 2.76, 2.76], "Al": [2.54, 2.96, 2.96]}, "next_atom_beyond_those_A": 3.93, "Voronoi_volume_A3": 14.6, "from_the_nearest_Al_site_A": 0.13}, "emptiest_Al_site_before_it_was_emptied": {"height_A": 2.71, "neighbours_A": {"Rh": [2.55, 2.55, 2.55, 2.62, 2.62, 2.62, 2.65, 2.71], "Al": [2.85, 2.85, 2.85, 3.01, 3.01, 3.01]}, "next_atom_beyond_those_A": 4.21, "Voronoi_volume_A3": 13.3}, "nearest_atom_to_that_site_now_A": 2.57, "Ta_to_that_A": 2.75, "over_the_lowest_form_eV": {"r²SCAN": 1.93}}], "main_hops": [{"hop": 1, "between_forms": ["C", "B"], "atoms_that_move_A": [["Ta", 2.62], ["Al", 1.0]], "Ta_at_the_top": {"height_A": 1.56, "neighbours_A": {"Rh": [2.4, 2.42, 2.42, 2.52]}, "next_atom_beyond_those_A": 2.82, "Voronoi_volume_A3": 17.7}, "top_over_its_two_ends_eV": {"r²SCAN": [1.35, 2.83]}, "top_over_the_lowest_form_eV": {"r²SCAN": 3.28}}], "lowest_route_along_[1-10]": {"hops_in_a_repeat": 8, "repeat_A": {"[1-10]": 2.11, "[11-2]": 3.65}, "highest_hop": 1, "migration_barrier_eV": {"r²SCAN": 3.28, "PBEsol": 3.33, "RPBE": 2.91}}, "lowest_route_along_[11-2]": {"hops_in_a_repeat": 8, "repeat_A": {"[1-10]": 2.11, "[11-2]": 3.65}, "highest_hop": 1, "migration_barrier_eV": {"r²SCAN": 3.28, "PBEsol": 3.33, "RPBE": 2.91}}}], "result": {"in the perfect crystal": {"migration_barrier_eV": {"r²SCAN": 3.59, "PBEsol": 3.48, "RPBE": 3.23}}, "along [1-10]": {"migration_barrier_eV": {"r²SCAN": 3.28, "PBEsol": 3.33, "RPBE": 2.91}}, "along [11-2]": {"migration_barrier_eV": {"r²SCAN": 3.28, "PBEsol": 3.33, "RPBE": 2.91}}, "segregation_energy_eV_negative_if_bound": {"r²SCAN": -1.55, "PBEsol": -1.69, "RPBE": -1.35}, "easiest_top_over_the_lowest_state_in_the_perfect_crystal_eV": {"r²SCAN": 1.72, "PBEsol": 1.64, "RPBE": 1.56}, "easiest_direction_less_the_perfect_crystal_eV": {"r²SCAN": -0.31, "PBEsol": -0.15, "RPBE": -0.32}, "agreement": "The methods agree on the sign. In r²SCAN, PBEsol and RPBE the migration barrier is lower along the boundary. They span 0.17 eV, or 53% of the largest.", "with_the_segregation_energy_counted": {"about": "That difference plus the segregation energy is the change in the activation energy of the flux that this defect carries, while it's dilute and in equilibrium with the perfect crystal. A strongly bound one soon fills its sites, and then gains less. Another defect may carry more.", "easiest_direction_less_the_perfect_crystal_eV": {"r²SCAN": -1.87, "PBEsol": -1.84, "RPBE": -1.67}, "agreement": "The methods agree on the sign. In r²SCAN, PBEsol and RPBE that flux has a lower activation energy along the boundary. They span 0.20 eV, or 11% of the largest."}, "log10_rates": {"about": "The common logarithm of (kT/h) exp(−E/kT), per second, with that migration barrier as E. The prefactor is assumed, and entropies and correlation are left out, so it may be off by a few powers of ten. It's for a defect that is already there.", "at_100_C": {"easiest direction": {"r²SCAN": -31.4, "PBEsol": -32.1, "RPBE": -26.4, "spread": 5.7}, "perfect crystal": {"r²SCAN": -35.6, "PBEsol": -34.1, "RPBE": -30.7, "spread": 4.9}}, "at_400_C": {"easiest direction": {"r²SCAN": -11.4, "PBEsol": -11.8, "RPBE": -8.6, "spread": 3.2}, "perfect crystal": {"r²SCAN": -13.7, "PBEsol": -12.9, "RPBE": -11.0, "spread": 2.7}}}}, "structures": {"of": "Ta in place of Al, with one Al vacancy, at the boundary, relaxed in r²SCAN", "cell_A": [[8.4246, 0.0, 0.0], [4.2123, 7.2959, 0.0], [0.0, 0.0, 24.8671]], "boundary_at_z_A": 12.43, "symbols": "Rh Rh Rh Rh Rh Rh Rh Rh Rh Rh Rh Rh Al Al Al Al Al Al Al Al Rh Rh Rh Rh Rh Rh Rh Rh Rh Rh Rh Rh Rh Rh Rh Rh Rh Rh Rh Rh Rh Rh Rh Rh Rh Rh Rh Rh Rh Rh Rh Rh Rh Rh Rh Rh Rh Rh Rh Rh Rh Rh Rh Rh Al Al Al Al Al Al Al Al Al Al Al Al Al Al Al Al Al Al Al Al Al Al Al Al Al Al Al Al Al Al Al Al Al Al Al Al Al Al Al Al Al Al Al Al Al Al Ta", "lowest_form_A": [[2.11, 1.22, 0.0], [4.21, 2.43, 1.93], [4.21, 2.43, 22.93], [4.21, 4.86, 0.0], [6.32, 6.08, 1.93], [6.32, 6.08, 22.93], [6.32, 1.22, 0.0], [8.43, 2.43, 1.93], [8.43, 2.43, 22.93], [8.43, 4.86, 0.0], [10.53, 6.08, 1.93], [10.53, 6.08, 22.93], [0.0, 0.0, 1.22], [0.0, 0.0, 23.64], [2.11, 3.65, 1.22], [2.11, 3.65, 23.64], [4.21, 0.0, 1.22], [4.21, 0.0, 23.64], [6.32, 3.65, 1.22], [6.32, 3.65, 23.64], [0.0, -0.0, 3.7], [2.1, 1.21, 5.4], [4.21, 2.43, 7.12], [0.0, -0.0, 8.93], [2.07, 1.19, 10.65], [4.21, 2.43, 12.4], [2.06, 1.18, 14.22], [0.0, -0.0, 16.01], [4.21, 2.43, 17.75], [2.1, 1.21, 19.47], [0.0, 0.0, 21.17], [2.1, 3.65, 3.69], [4.21, 4.86, 5.4], [6.31, 6.08, 7.12], [2.12, 3.64, 8.79], [4.21, 4.9, 10.64], [6.45, 6.0, 12.43], [4.21, 4.91, 14.23], [2.12, 3.64, 16.08], [6.32, 6.08, 17.75], [4.21, 4.87, 19.47], [2.11, 3.65, 21.18], [4.21, -0.0, 3.69], [6.32, 1.21, 5.4], [8.43, 2.42, 7.12], [4.21, 0.01, 8.79], [6.36, 1.19, 10.65], [8.42, 2.58, 12.43], [6.37, 1.18, 14.22], [4.21, 0.01, 16.08], [8.42, 2.43, 17.75], [6.32, 1.21, 19.47], [4.21, 0.0, 21.18], [6.32, 3.65, 3.69], [8.43, 4.86, 5.39], [10.54, 6.08, 7.12], [6.31, 3.64, 8.79], [8.43, 4.86, 10.48], [10.4, 6.0, 12.43], [8.42, 4.86, 14.4], [6.31, 3.64, 16.08], [10.53, 6.08, 17.75], [8.42, 4.86, 19.49], [6.32, 3.65, 21.18], [2.1, 1.22, 2.73], [4.21, 2.43, 4.5], [0.0, -0.0, 6.3], [2.09, 1.2, 8.03], [4.21, 2.43, 9.76], [4.21, 2.43, 15.06], [2.09, 1.2, 16.83], [0.0, -0.0, 18.57], [4.21, 2.43, 20.36], [2.1, 1.22, 22.14], [4.21, 4.86, 2.73], [6.32, 6.08, 4.5], [2.11, 3.64, 6.25], [4.21, 4.88, 8.03], [6.29, 6.09, 9.77], [2.11, 3.64, 11.22], [2.11, 3.64, 13.66], [6.28, 6.1, 15.09], [4.21, 4.87, 16.83], [2.11, 3.64, 18.62], [6.32, 6.08, 20.36], [4.21, 4.86, 22.14], [6.32, 1.22, 2.73], [8.42, 2.43, 4.5], [4.21, 0.0, 6.25], [6.33, 1.2, 8.03], [8.43, 2.4, 9.77], [4.21, -0.0, 11.22], [4.21, 0.0, 13.66], [8.42, 2.38, 15.09], [6.33, 1.2, 16.83], [4.21, 0.0, 18.62], [8.43, 2.43, 20.36], [6.32, 1.22, 22.14], [8.42, 4.86, 2.72], [10.53, 6.08, 4.5], [6.31, 3.64, 6.25], [8.43, 4.86, 7.97], [10.56, 6.09, 9.77], [6.32, 3.64, 11.22], [6.31, 3.64, 13.66], [10.57, 6.1, 15.09], [8.42, 4.86, 16.89], [6.31, 3.64, 18.62], [10.53, 6.08, 20.36], [8.43, 4.86, 22.14], [0.0, -0.0, 12.0]], "top_of_the_easiest_route_A": [[2.11, 1.22, 0.0], [4.21, 2.43, 1.93], [4.21, 2.43, 22.93], [4.21, 4.86, 0.0], [6.32, 6.08, 1.93], [6.32, 6.08, 22.93], [6.32, 1.22, 0.0], [8.43, 2.43, 1.93], [8.43, 2.43, 22.93], [8.43, 4.86, 0.0], [10.53, 6.08, 1.93], [10.53, 6.08, 22.93], [0.0, 0.0, 1.22], [0.0, 0.0, 23.64], [2.11, 3.65, 1.22], [2.11, 3.65, 23.64], [4.21, 0.0, 1.22], [4.21, 0.0, 23.64], [6.32, 3.65, 1.22], [6.32, 3.65, 23.64], [-0.02, 0.01, 3.67], [2.06, 1.25, 5.35], [4.14, 2.47, 7.06], [-0.08, 0.05, 8.73], [2.15, 1.49, 10.46], [4.31, 2.37, 12.5], [2.19, 1.14, 14.36], [0.07, -0.05, 16.07], [4.28, 2.39, 17.8], [2.15, 1.19, 19.51], [0.02, -0.02, 21.19], [2.08, 3.66, 3.67], [4.16, 4.89, 5.35], [6.25, 6.12, 7.05], [1.97, 3.72, 8.7], [3.99, 4.66, 10.47], [6.56, 5.93, 12.76], [4.31, 4.82, 14.36], [2.21, 3.58, 16.12], [6.38, 6.04, 17.81], [4.26, 4.84, 19.51], [2.13, 3.63, 21.19], [4.18, 0.02, 3.68], [6.27, 1.24, 5.36], [8.36, 2.47, 7.06], [4.15, 0.04, 8.75], [6.34, 1.2, 10.57], [8.47, 2.43, 12.46], [6.41, 1.16, 14.38], [4.29, -0.05, 16.13], [8.49, 2.39, 17.79], [6.37, 1.19, 19.51], [4.24, -0.02, 21.19], [6.29, 3.66, 3.68], [8.38, 4.89, 5.34], [10.47, 6.12, 7.06], [6.24, 3.68, 8.75], [8.21, 4.98, 10.47], [10.55, 6.04, 12.46], [8.56, 4.78, 14.43], [6.4, 3.59, 16.13], [10.6, 6.04, 17.8], [8.47, 4.84, 19.51], [6.34, 3.63, 21.19], [2.09, 1.22, 2.71], [4.18, 2.45, 4.48], [-0.05, 0.03, 6.21], [2.05, 1.24, 7.95], [4.29, 2.38, 9.66], [0.03, -0.02, 13.43], [4.29, 2.38, 15.15], [2.17, 1.17, 16.91], [0.05, -0.03, 18.63], [4.25, 2.41, 20.39], [2.12, 1.21, 22.16], [4.2, 4.87, 2.71], [6.28, 6.1, 4.5], [2.05, 3.68, 6.21], [4.16, 4.91, 7.96], [1.78, 3.83, 11.21], [2.24, 3.56, 13.63], [6.4, 6.03, 15.26], [4.28, 4.82, 16.91], [2.16, 3.61, 18.65], [6.35, 6.06, 20.4], [4.22, 4.86, 22.16], [6.31, 1.22, 2.72], [8.39, 2.45, 4.48], [4.16, 0.03, 6.22], [6.25, 1.25, 7.98], [8.33, 2.46, 9.73], [4.11, 0.06, 11.22], [4.36, -0.05, 13.67], [8.53, 2.36, 15.14], [6.4, 1.17, 16.92], [4.27, -0.03, 18.66], [8.46, 2.41, 20.39], [6.33, 1.21, 22.16], [8.41, 4.87, 2.71], [10.5, 6.1, 4.48], [6.26, 3.68, 6.22], [8.32, 4.92, 7.95], [10.46, 6.14, 9.73], [6.22, 3.7, 11.22], [6.43, 3.54, 13.67], [10.64, 6.01, 15.14], [8.51, 4.81, 16.93], [6.37, 3.61, 18.66], [10.57, 6.06, 20.39], [8.44, 4.86, 22.16], [1.06, -0.62, 10.88]]}, "run_times": ["search for forms and paths on the learned potential PET-MAD (111 atoms): 679 s on 16 vCPUs (AMD EPYC).", "force constants on the learned potential PET-MAD, from which DFT's optimiser starts, 4 runs (111 atoms): 22 to 69 s each on 8 vCPUs (AMD EPYC, Intel Xeon).", "r²SCAN relaxations of forms, paths and saddles in the DFT code, 4 runs (111 atoms): 17 to 29 s each on one H100.", "search for forms and paths on the learned potential PET-MAD, 7 runs (111 to 127 atoms): 2 to 245 s each on 8 vCPUs (AMD EPYC, Intel Xeon).", "r²SCAN single point, with a search for lower electronic states, in the DFT code, 5 runs (111 to 112 atoms): 644 to 828 s each on 8 vCPUs (AMD EPYC 9755, Intel Xeon).", "PBEsol stresses of the perfect crystal, for its lattice, in the DFT code (2 atoms): 10 s on 16 vCPUs (AMD EPYC).", "PBEsol single point, with a search for lower electronic states, in the DFT code, 3 runs (111 to 112 atoms): 326 to 347 s each on 8 vCPUs (AMD EPYC 9755, Intel Xeon).", "RPBE stresses of the perfect crystal, for its lattice, in the DFT code (2 atoms): 8 s on 16 vCPUs (AMD EPYC).", "RPBE single point, with a search for lower electronic states, in the DFT code, 3 runs (111 to 112 atoms): 307 to 355 s each on 8 vCPUs (AMD EPYC, AMD EPYC 9755).", "r²SCAN relaxations of forms, paths and saddles in the DFT code, 4 runs (127 atoms): 224 to 516 s each on 8 vCPUs (AMD EPYC 9755).", "r²SCAN single point, with a search for lower electronic states, in the DFT code, 4 runs (127 atoms): 31 to 38 s each on one H100.", "PBEsol single point, with a search for lower electronic states, in the DFT code, 3 runs (127 atoms): 18 to 19 s each on one H100.", "RPBE single point, with a search for lower electronic states, in the DFT code, 3 runs (127 atoms): 19 to 26 s each on one H100.", "r²SCAN single point, with a search for lower electronic states, in the DFT code (128 atoms): 207 s on 16 vCPUs (AMD EPYC).", "PBEsol single point, with a search for lower electronic states, in the DFT code (128 atoms): 87 s on 16 vCPUs (AMD EPYC).", "RPBE single point, with a search for lower electronic states, in the DFT code (128 atoms): 80 s on 16 vCPUs (AMD EPYC)."]}